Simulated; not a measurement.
{"film": "amorphous Si₄O₅N₂", "gas": "Kr", "method": "Plane-wave PAW DFT in VASP 6.6.1, at Γ, in fixed periodic cells with one neutral molecule or atom of the gas. The learned potential PET-MAD-S 1.6, with D3, proposed the sites and paths, and chose the optimiser's steps. Any structure here was then relaxed on r²SCAN+rVV10's own forces, with a cutoff of 400 eV and VASP's standard PAW datasets for most non-metals. Those settings also gave the vibrations, and leave multiple bonds such as N₂'s about 1% too long. Energies are single points at those structures, with more accurate datasets and a cutoff of 600 eV, in r²SCAN+rVV10, rev-vdW-DF2, PBE0-D3(BJ) and r²SCAN. The last lacks long-range dispersion, and any of them may prefer another site or path than the first's. Spin is assumed to be absent. Energies have no zero-point or thermal term, unless they say so.", "cells": "The film is modelled by 6 periodic cells, with no surface, which were chosen from 32 for a low energy, a wide gap and few dangling bonds. First learned NEP potentials quenched them from the melt at a median of about 4 K/ps and a chosen density, with springs against gas molecules, and the learned PET-MAD-S 1.6 annealed those. r²SCAN, in an earlier build of our DFT code, then aged each by keeping whichever of over 100 local disturbances lowered it, and r²SCAN+rVV10 relaxed it to zero stress. This case tried 5 of them, with their atoms relaxed again in VASP.", "check_against_measurements": "This case has no verdict of its own. r²SCAN+rVV10's medians, with zero-point energy, were compared with measurements by marks that were set beforehand. Plain, melt-quenched amorphous SiO₂ passes, against silica glass. For He, Ne, H₂, O₂, Ar and N₂ the barriers to diffusion are off by 0.11 eV (14%) on average, and the permeabilities, at 200 to 1,000 °C, by a factor of 5. With Kr too, the permeabilities' activation energies are off by 0.16 eV (19%). Ar's barriers are too high, and O₂'s and N₂'s too low. SiO₂ of ordinary density that was built by bond switching is too open: its permeabilities are about 30 times too high, and their activation energies just miss their mark of 25%. A looser set of four barriers to diffusion, whose real films may differ from these cells, is off by 44%, and misses its mark of 35%. He's in amorphous ZrSiO₄ is within 1%, and water's is too low by under 10% in SiO₂ and by about a quarter in porous SiCOH, but H₂'s in hydrogenated carbon is six times too high. Against membranes that probably have pores or defects, with no mark, the activation energies of He and H₂ in SiC:H are six to eight times too high, and in the most methylated SiCOH, He's is about 20% too high and CO₂'s a third of the measured one. So a deposited film may pass a gas far more easily than these cells do.", "known_errors": "These are of the barrier to permeation in r²SCAN+rVV10, with percentages of the values' mean size. A case's cells scatter by 0.42 eV (37%) on average, as a standard deviation, so a median of five is itself rough. In cells of 22 films, nearly all of light elements, eight k-points or single points in a second code (our DFT code) each moved it by under 0.01 eV (under 1%) on average. Relaxing at the final settings moved it by 0.02 eV (1%), mostly through one cell that fell by a fifth. In the learned potential, eight copies of the cell with one molecule lowered it by 0.04 eV (3%) on average, and by up to 0.12 eV, in the 20 that converged. A harder search from another seed gave the same value, to 0.03 eV, in 24 of 28 cells, a lower one in two, a higher one in one, and no path in one. ", "film_alone": {"atoms_in_a_cell": {"N": 20, "O": 50, "Si": 40}, "density_g_per_cm3": 2.5, "median_gap_at_Γ_eV": {"r²SCAN+rVV10": 4.25, "rev-vdW-DF2": 3.69, "PBE0-D3(BJ)": 6.07, "r²SCAN": 4.33}}, "definitions": "A cell's path is the lowest that was found on which the gas can go on without end, in any one direction, through the periodic film. A window is a narrow place between two voids, and a top is a maximum of the energy along a path. The barrier to permeation is the highest top's energy minus the free gas's, and is negative where the whole path lies below that. The barrier to diffusion is that top's energy minus the cell's lowest site's, for a gas that has come to equilibrium among the sites. The gas has to stay whole, with no new covalent bond, though it may bind to a metal's ion, and H₂O, NH₃, HF and H₂ to any cation. Nothing here includes pinholes, cracks, grain boundaries, pores wider than a cell or transport after a reaction, any of which can carry far more in a real film. The potential searched the windows, dropping any hop in which the gas reacts, and it alone shows that a path joins up. DFT converged those of its tops that could be the highest, and their rivals, and then relaxed to both sides of the highest. A ring is a loop of the film's bonds at that top. The gas is followed in straight lines from the top to the minima on both sides, and may cross the smallest ring well before or after the top, which counts only if that ring is still whole. A larger ring is also named if one was found around the gas at the top. A top's lowest vibration is taken for the one along the path, and is left out. The gas's vibrations are harmonic, with the film held. One whose force constant is negative or under 0.05 eV/Å² is listed as soft, and is raised to that wherever it's used. The film's strain energy is that of its atoms as they stand, with the gas taken away, minus the relaxed film's. Two of the film's atoms count as bonded up to 0.33 Å beyond their covalent radii's sum, but not a metal to a metal, Si or Ge, nor two cations that only share an edge. A bond is listed as broken or made only if their distance also changes by more than 0.5 Å.", "cells_with_a_value": 5, "median_barrier_to_permeation_eV": {"r²SCAN+rVV10": 3.03, "rev-vdW-DF2": 2.95, "PBE0-D3(BJ)": 3.05, "r²SCAN": 3.37}, "methods_with_dispersion_agree_on_that": {"on_the_sign": true, "spread_eV": 0.1, "as_a_percent_of_r²SCAN+rVV10's": 3}, "median_barrier_to_diffusion_eV": {"r²SCAN+rVV10": 3.31, "rev-vdW-DF2": 3.17, "PBE0-D3(BJ)": 3.28, "r²SCAN": 3.37}, "r²SCAN+rVV10's_medians_with_the_gas's_zero-point_energy_eV": {"permeation": 3.06, "diffusion": 3.32}, "rough_permeability": {"about": "By transition-state theory at each cell's highest top alone: (kT/h) × (q_top/q_gas) × exp(−E/kT) × L²/(3V) ÷ RT. E is the barrier to permeation with no zero-point energy, L the path's repeat and V the cell's volume. q_top is the partition function of the gas's vibrations there, less the lowest, and q_gas the free ideal gas's in a unit volume, both from the bottoms of their wells. Every method takes r²SCAN+rVV10's vibrations. For a dilute gas, the flux through a film is this times the difference in pressure, divided by the thickness. It leaves out other paths and tops, tunnelling, the film's own motion and any change in the film on heating. It's therefore uncertain by a power of ten at best, and by many where the barrier is high, the film is cold or the cells differ.", "median_log10_of_mol_per_m_s_Pa": {"25 °C": {"r²SCAN+rVV10": -65.8, "rev-vdW-DF2": -64.4, "PBE0-D3(BJ)": -66.1, "r²SCAN": -71.5}, "200 °C": {"r²SCAN+rVV10": -46.7, "rev-vdW-DF2": -45.8, "PBE0-D3(BJ)": -46.9, "r²SCAN": -50.3}, "400 °C": {"r²SCAN+rVV10": -37.0, "rev-vdW-DF2": -36.4, "PBE0-D3(BJ)": -37.2, "r²SCAN": -39.6}, "900 °C": {"r²SCAN+rVV10": -27.2, "rev-vdW-DF2": -26.9, "PBE0-D3(BJ)": -27.3, "r²SCAN": -28.7}}, "r²SCAN+rVV10's_in_each_cell": {"25 °C": [-65.8, -74.0, -57.3, -79.3, -46.6], "200 °C": [-46.7, -52.1, -41.4, -55.4, -34.7], "400 °C": [-37.0, -40.9, -33.4, -43.3, -28.6], "900 °C": [-27.2, -29.6, -25.2, -31.0, -22.5]}}, "by_cell": {"cell 1": {"search": "The potential tried 71 windows and relaxed 12 hops among 12 sites, in 8,520 force calls. The path repeats after 19.6 Å. DFT was run at 1 of its 6 tops, and at 0 of rival paths.", "highest_top": {"energy_above_the_free_gas_eV": {"r²SCAN+rVV10": 3.03, "rev-vdW-DF2": 2.95, "PBE0-D3(BJ)": 3.05, "r²SCAN": 3.37}, "r²SCAN+rVV10": {"it_is": "a converged saddle", "zero-point_energy_above_the_free_gas's_eV": 0.02, "gas's_wavenumbers_per_cm": [170, 230], "nearest_contacts_Å": "Kr···O 2.61, Kr···O 2.62, Kr···O 2.70, Kr···O 2.76, Kr···Si 2.78, Kr···O 2.83", "gas's_Bader_charge": 0.01, "from_its_centre_to_the_untouched_film's_nearest_atom_Å": 1.96, "film's_largest_move_Å": "O 0.68", "film's_strain_energy_eV": 1.2, "film's_bonds_changed": "none", "film's_atoms_within_4_Å_of_that_centre": "O 1.03 0.92 -2.21; O 1.78 -0.63 1.81; O -1.00 -0.74 2.39; O -2.71 -0.51 0.09; Si -0.54 1.27 -2.42; O -1.26 2.19 -1.28; Si 0.51 -1.39 2.47; O 2.87 -0.50 -0.59; N -1.62 -0.10 -2.58; Si -2.36 -1.19 1.55; Si 2.57 0.73 -1.67; O 0.48 -2.82 1.71; Si -2.99 -0.23 -1.50; Si 3.19 -0.54 1.02; N -2.14 -2.87 1.25; N 3.11 2.16 -0.88; O 1.30 1.26 3.55"}}, "barrier_to_diffusion_eV": {"r²SCAN+rVV10": 3.31, "rev-vdW-DF2": 3.17, "PBE0-D3(BJ)": 3.32, "r²SCAN": 3.37}, "the_step_across_that_top_in_r²SCAN+rVV10": {"gas's_move_Å": 7.7, "film's_largest_move_Å": 0.3, "smallest_ring_found_that_the_gas_passes_through": "Si₆NO₅", "top_above_the_minima_on_its_two_sides,_at_the_relaxations'_settings_eV": [2.67, 3.31]}}, "cell 2": {"search": "The potential tried 73 windows and relaxed 27 hops among 17 sites, in 15,733 force calls. The path repeats after 10.8 Å. DFT was run at 1 of its 3 tops, and at 4 of rival paths.", "highest_top": {"energy_above_the_free_gas_eV": {"r²SCAN+rVV10": 3.49, "rev-vdW-DF2": 3.43, "PBE0-D3(BJ)": 3.43, "r²SCAN": 3.83}, "r²SCAN+rVV10": {"it_is": "a converged saddle", "zero-point_energy_above_the_free_gas's_eV": 0.02, "gas's_wavenumbers_per_cm": [140, 240], "nearest_contacts_Å": "Kr···O 2.56, Kr···O 2.56, Kr···Si 2.75, Kr···N 2.75, Kr···O 2.75, Kr···O 2.83", "gas's_Bader_charge": 0.01, "from_its_centre_to_the_untouched_film's_nearest_atom_Å": 2.1, "film's_largest_move_Å": "O 0.62", "film's_strain_energy_eV": 1.47, "film's_bonds_changed": "none", "film's_atoms_within_4_Å_of_that_centre": "O -0.92 2.20 0.92; O 2.55 -0.19 0.15; Si -2.27 1.53 0.30; N 0.20 -2.08 -1.79; O -2.64 -0.02 0.79; O 1.45 -2.18 1.08; O -2.03 1.48 -1.32; Si 0.92 -2.81 -0.37; Si 2.40 -0.95 1.59; Si -2.06 0.38 -2.52; N -0.54 0.32 -3.33; N -2.58 -1.27 -2.10; Si 0.33 -1.20 -3.34; N 1.99 0.03 2.98; Si 3.43 1.12 -0.19; O -0.58 -0.80 3.48; Si -0.46 2.94 2.26; Si -1.41 -2.52 -2.38; O -0.16 1.82 3.37; Si 0.51 0.40 3.80; Si -3.44 -1.37 1.29; O -0.16 -3.93 0.06; N 3.19 2.06 1.18"}}, "barrier_to_diffusion_eV": {"r²SCAN+rVV10": 3.36, "rev-vdW-DF2": 3.2, "PBE0-D3(BJ)": 3.28, "r²SCAN": 3.39}, "the_step_across_that_top_in_r²SCAN+rVV10": {"gas's_move_Å": 7.7, "film's_largest_move_Å": 0.2, "smallest_ring_found_that_the_gas_passes_through": "Si₇N₃O₄", "top_above_the_minima_on_its_two_sides,_at_the_relaxations'_settings_eV": [3.21, 2.6]}}, "cell 3": {"search": "The potential tried 71 windows and relaxed 5 hops among 13 sites, in 6,509 force calls. The path repeats after 15.9 Å. DFT was run at 1 of its 3 tops, and at 0 of rival paths.", "highest_top": {"energy_above_the_free_gas_eV": {"r²SCAN+rVV10": 2.52, "rev-vdW-DF2": 2.54, "PBE0-D3(BJ)": 2.47, "r²SCAN": 2.86}, "r²SCAN+rVV10": {"it_is": "a converged saddle", "zero-point_energy_above_the_free_gas's_eV": 0.02, "gas's_wavenumbers_per_cm": [180, 200], "nearest_contacts_Å": "Kr···O 2.69, Kr···O 2.73, Kr···Si 2.80, Kr···N 2.83, Kr···N 2.83, Kr···N 2.89", "gas's_Bader_charge": -0.01, "from_its_centre_to_the_untouched_film's_nearest_atom_Å": 1.98, "film's_largest_move_Å": "O 0.76", "film's_strain_energy_eV": 0.89, "film's_bonds_changed": "none", "film's_atoms_within_4_Å_of_that_centre": "O 1.98 0.60 -1.73; O -1.74 -0.29 2.08; Si 1.42 -0.81 -2.27; N 2.31 -0.29 1.60; N -2.59 -0.97 -0.59; N -0.24 -1.32 -2.55; N 0.15 1.72 2.33; O 1.77 2.41 0.24; Si -2.55 -1.27 1.11; Si -1.69 -1.93 -1.79; O 2.19 -1.90 -1.35; Si 1.36 0.63 2.83; Si -1.40 1.15 2.70; Si 0.66 2.97 1.29; O -2.78 1.83 -0.48; Si 2.56 1.93 -1.08; O -1.90 -2.72 1.40; Si -3.41 0.46 -1.11; N -0.73 3.56 0.45; Si -2.36 2.95 0.63; O -1.60 -3.38 -1.07; O -2.43 2.22 2.06; N 0.64 -0.43 3.81; Si 2.66 -1.86 2.15"}}, "barrier_to_diffusion_eV": {"r²SCAN+rVV10": 2.81, "rev-vdW-DF2": 2.78, "PBE0-D3(BJ)": 2.74, "r²SCAN": 2.85}, "the_step_across_that_top_in_r²SCAN+rVV10": {"gas's_move_Å": 6.0, "film's_largest_move_Å": 0.6, "smallest_ring_found_that_the_gas_passes_through": "Si₆N₃O₃", "top_above_the_minima_on_its_two_sides,_at_the_relaxations'_settings_eV": [1.2, 1.99]}}, "cell 4": {"search": "The potential tried 72 windows and relaxed 19 hops among 11 sites, in 12,323 force calls. The path repeats after 11.6 Å. DFT was run at 2 of its 5 tops, and at 0 of rival paths.", "highest_top": {"energy_above_the_free_gas_eV": {"r²SCAN+rVV10": 3.81, "rev-vdW-DF2": 3.97, "PBE0-D3(BJ)": 3.7, "r²SCAN": 4.12}, "r²SCAN+rVV10": {"it_is": "a converged saddle", "zero-point_energy_above_the_free_gas's_eV": 0.02, "gas's_wavenumbers_per_cm": [170, 220], "nearest_contacts_Å": "Kr···O 2.53, Kr···O 2.57, Kr···O 2.57, Kr···Si 2.78, Kr···Si 2.84, Kr···O 3.03", "gas's_Bader_charge": 0.03, "from_its_centre_to_the_untouched_film's_nearest_atom_Å": 1.77, "film's_largest_move_Å": "O 0.85", "film's_strain_energy_eV": 2.06, "film's_bonds_changed": "none", "film's_atoms_within_4_Å_of_that_centre": "O 0.57 0.30 -2.45; O 0.46 -2.19 1.26; O -0.71 2.02 1.42; Si -0.82 1.21 -2.37; Si 0.81 -1.16 2.47; O -2.17 -2.07 0.38; O 2.10 -0.22 2.18; N -1.24 2.50 -1.29; Si -0.79 -2.97 0.57; N -0.62 -0.29 3.17; O -2.13 0.24 -2.45; Si -1.78 2.71 0.40; Si 1.52 -0.95 -2.80; Si -0.77 1.44 2.97; O 2.02 -2.17 -1.76; N -0.36 -3.55 -0.98"}}, "barrier_to_diffusion_eV": {"r²SCAN+rVV10": 3.66, "rev-vdW-DF2": 3.7, "PBE0-D3(BJ)": 3.53, "r²SCAN": 3.65}, "the_step_across_that_top_in_r²SCAN+rVV10": {"gas's_move_Å": 5.1, "film's_largest_move_Å": 0.4, "smallest_ring_found_that_the_gas_passes_through": "Si₈N₄O₄", "top_above_the_minima_on_its_two_sides,_at_the_relaxations'_settings_eV": [3.61, 2.23]}}, "cell 5": {"search": "The potential tried 72 windows and relaxed 11 hops among 11 sites, in 9,842 force calls. The path repeats after 11.4 Å. DFT was run at 2 of its 4 tops, and at 1 of rival paths.", "highest_top": {"energy_above_the_free_gas_eV": {"r²SCAN+rVV10": 1.89, "rev-vdW-DF2": 1.9, "PBE0-D3(BJ)": 1.86, "r²SCAN": 2.21}, "r²SCAN+rVV10": {"it_is": "a converged saddle", "zero-point_energy_above_the_free_gas's_eV": 0.02, "gas's_wavenumbers_per_cm": [100, 200], "nearest_contacts_Å": "Kr···O 2.57, Kr···N 2.76, Kr···O 2.86, Kr···O 2.97, Kr···O 3.14, Kr···Si 3.25", "gas's_Bader_charge": 0.01, "from_its_centre_to_the_untouched_film's_nearest_atom_Å": 1.86, "film's_largest_move_Å": "O 0.90", "film's_strain_energy_eV": 0.99, "film's_bonds_changed": "none", "film's_atoms_within_4_Å_of_that_centre": "O -1.44 -0.32 -2.11; N 0.45 1.11 2.48; O 2.65 -0.95 -0.50; O 0.99 -1.54 2.34; O 1.21 -1.20 -2.63; Si -0.37 -1.22 -3.00; Si -1.11 0.62 3.01; Si 1.52 -0.14 2.94; O 1.98 2.67 0.71; Si 0.85 2.68 1.93; O -2.23 2.62 -0.12; Si -1.37 1.03 -3.03; N -1.43 -1.09 3.02; Si 2.72 -1.28 -2.09; Si 3.62 -0.30 0.60; N 0.20 -3.73 -0.27; N 3.04 0.10 2.20; O -0.61 3.34 1.66; N -2.50 1.49 2.43; Si -0.26 -2.37 2.97; O -0.37 2.35 -2.98; Si -2.18 2.90 1.48"}}, "barrier_to_diffusion_eV": {"r²SCAN+rVV10": 1.86, "rev-vdW-DF2": 1.79, "PBE0-D3(BJ)": 1.82, "r²SCAN": 1.86}, "the_step_across_that_top_in_r²SCAN+rVV10": {"gas's_move_Å": 6.9, "film's_largest_move_Å": 0.2, "smallest_ring_found_that_the_gas_passes_through": "Si₈N₃O₅", "top_above_the_minima_on_its_two_sides,_at_the_relaxations'_settings_eV": [1.71, 1.86]}}}, "run_times": ["r²SCAN+rVV10 relaxation and vibrations of the free gas, in VASP (1 atoms): 47 s on 16 vCPUs (AMD EPYC).", "single points in r²SCAN+rVV10, then rev-vdW-DF2, then r²SCAN, then PBE0-D3(BJ), in VASP, 16 runs (1 to 111 atoms): 177 to 1,612 s each on 16 vCPUs (AMD EPYC, Intel Xeon).", "r²SCAN+rVV10 relaxation of the film alone, in VASP, 10 runs (110 atoms): 214 to 476 s each on 16 vCPUs (AMD EPYC, Intel Xeon).", "the search for sites and paths with the learned potential PET-MAD-S 1.6, 5 runs (111 atoms): 1,236 to 2,859 s each on 16 vCPUs (AMD EPYC).", "r²SCAN+rVV10 relaxation of the gas at a site, in VASP, 14 runs (111 atoms): 168 to 413 s each on 16 vCPUs (AMD EPYC, Intel Xeon).", "r²SCAN+rVV10 search for the saddle at a top, in VASP, 12 runs (111 atoms): 292 to 708 s each on 16 vCPUs (AMD EPYC, Intel Xeon).", "r²SCAN+rVV10 relaxations from both sides of the highest top, in VASP, 5 runs (111 atoms): 1,429 to 1,864 s each on 16 vCPUs (AMD EPYC, Intel Xeon).", "single points in r²SCAN+rVV10, in VASP, 10 runs (110 atoms): 201 to 377 s each on 16 vCPUs (AMD EPYC, Intel Xeon).", "r²SCAN+rVV10 vibrations of the gas in the held film, in VASP, 10 runs (111 atoms): 395 to 716 s each on 16 vCPUs (AMD EPYC, Intel Xeon)."]}